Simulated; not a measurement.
{"formula": "NaBaPS4", "space_group": "P2_1/m", "property": "band gap", "method": {"name": "HSE06, without phonons or spin–orbit coupling, but for the values that name the coupling", "program": "dft", "known_error": "In our tests on 150 semiconductors to which it gave 1 to 4 eV, HSE06 missed the measured gap by 0.3 eV on average, and was up to about 1 eV too narrow in ionic ones."}, "notes": ["HSE06's band edges were sought on its k-mesh, at points where the ground state's bands lie at or near their edges, and where its own levels pointed to a narrower gap. So a place that symmetry doesn't fix is usually taken from those bands, and is only rough.", "Coordinates of k are in the reciprocal axes of the conventional cell."], "values": {"band_gap_eV": 3.39, "gap_type": "indirect", "valence_top_at": "near k = (0.42, 0, 0.37)", "conduction_bottom_at": "zone-boundary point k = (0.5, 0, 0)", "least_direct_gap_eV": 3.44, "least_direct_gap_at": "zone-boundary point k = (0.5, 0, 0)", "band_gap_with_spin_orbit_eV": 3.39}, "structure": {"cell": {"a": 6.612, "b": 6.616, "c": 8.652, "beta": 103.23}, "sites": [["Na", "2e", 0.2277, 0.25, 0.0363], ["Ba", "2e", 0.2226, 0.25, 0.5376], ["P", "2e", 0.7986, 0.25, 0.7263], ["S", "2e", 0.5775, 0.25, 0.8531], ["S", "2e", 0.6813, 0.25, 0.4822], ["S", "4f", 0.0123, 0.5027, 0.2238]], "relaxed_in": "r²SCAN+rVV10", "starting_structure": "a calculated one from the Open Quantum Materials Database"}, "ground_state": {"method": "r²SCAN+rVV10", "program": "dft", "energy_above_hull_meV_per_atom": 30, "band_gap_eV": 2.66, "magnetic_order": "none"}, "notes_on_the_results": {"notes": ["At their nearest, the two edges' k-points lie 0.27 Å⁻¹ apart.", "Spin–orbit coupling doesn't change the gap in r²SCAN on this structure, and so is taken not to change HSE06's."]}, "run_times": {"this_property": ["HSE06 single point with band energies (14 atoms, 30 k-points, bands at 7 k-points): 25 s on 16 vCPUs (Intel Xeon).", "r²SCAN single point, 2 runs (14 atoms): 10 s (30 k-points) and 42 s (96 k-points) on 4 vCPUs (Intel Xeon).", "r²SCAN single point with band energies, 2 runs (14 atoms, 30 k-points): 6 s (bands at 38 k-points) and 28 s (bands at 85 k-points) on 16 vCPUs (Intel Xeon).", "r²SCAN+SOC single point with band energies (14 atoms, 30 k-points, with a search for the band edges over many further k-points): 17 s on 16 vCPUs (Intel Xeon).", "Together these used 24 vCPU-minutes.", "Of these, the runs added for a study of the band edges with spin–orbit coupling (methods run: r²SCAN, r²SCAN+SOC) used 17 vCPU-minutes.", "A calculation may also rest on runs that weren't added for it."]}}